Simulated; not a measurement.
{"material": "amorphous Nb₄₀Ta₃₀Ti₃₀ oxide", "family": "optical oxide films and glasses", "design": {"base": "Ti", "second": "Nb", "second_percent": 40, "third": "Ta", "third_percent": 30, "fourth": null, "fourth_percent": 0}, "nominal_atomic_percent": {"Nb": 11.94, "O": 70.15, "Ta": 8.96, "Ti": 8.96}, "method": "One cell of this glass, which learned potentials quenched from the melt and DFT then relaxed. One cell's values scatter about the glass's. Springs kept the hot anions from pairing. So fast a quench leaves more disorder than a real glass has, and the composition may really crystallise or unmix. VASP then calculated the cells in r²SCAN+rVV10 at one k-point, without spin. A cell counts as relaxed if no force is over 0.15 eV/Å. A learned potential proposes how the ions follow a strain or a field, and directions in which it slides are pinned. That can leave one cell's modulus a fifth too high. The moduli are Voigt's averages, an upper bound. Neighbours are counted within 1.32 times the cation's usual distance to its three nearest anions, and their means are over the cations. The mean bond length averages each kind of bond's median. The formation energy is from the elements' crystals and molecules, whose runs had their own cutoff and k-meshes, with no correction. The electrons' responses are plain r²SCAN's. The spectrum is of independent electrons on a finer mesh, with the empty bands raised by HSE06's shift. Tauc's line is fitted where α is 30,000 to 200,000 per cm, and no gap is given where it ends well below the cells' lowest transitions. The index is at 633 nm, from ε∞ in a finite field, with that spectrum's dispersion.", "check_against_measurements": {"summary": "Against measurements on dense films and bulk glasses of oxides and oxynitrides, this method's mean error, and its root-mean-square error in a change, were: density 1% low and 5% (45 cases); Young's modulus 18% low and 21% (29 cases); index 1% high and 3% (34 cases); dielectric constant κ 3% low and 37% (76 cases); Tauc gap 13% low and 23% (31 cases, and 1 with no value). Over amorphous materials of all sorts, they were 1% high and 2% for 50 bond lengths, and 1% high and 13% for 53 coordination numbers. No formation energy or thermal conductivity was compared.", "properties": {"density": {"bar": "met", "least_change_taken_as_resolved": "12%"}, "Young's modulus": {"bar": "missed, with an error in a change of 21% (23% among films), against a bar of 11% and 64% for predicting no change", "least_change_taken_as_resolved": "26%"}, "refractive index": {"bar": "missed, with an error in a change of 4.1% among films, against a bar of 3.5% and 19% for predicting no change", "least_change_taken_as_resolved": "7%"}, "dielectric constant κ": {"bar": "missed, with an error in a change of 37% (45% among films), against a bar of 15% and 90% for predicting no change", "least_change_taken_as_resolved": "57%"}, "Tauc gap": {"bar": "missed, with an error in a change of 23%, against a bar of 9% and 39% for predicting no change", "least_change_taken_as_resolved": "26%"}, "mean bond length": {"bar": "missed, with an error in a change of 2.7% among films, against a bar of 2% and 22% for predicting no change", "least_change_taken_as_resolved": "4%"}, "mean coordination number": {"bar": "missed, with an error in a change of 13% (15% among films), against a bar of 10% and 69% for predicting no change", "least_change_taken_as_resolved": "17%"}}}, "atoms_in_the_cell": {"Nb": 11, "O": 68, "Ta": 9, "Ti": 9}, "density_g_per_cm3": 5.508, "youngs_modulus_gpa": 74.054, "mean_coordination": 5.552, "mean_bond_length_angstrom": 1.949, "formation_energy_ev_per_atom": -3.021, "static_dielectric_constant": 23.429, "refractive_index": 2.252, "tauc_gap_ev": 4.269, "bulk_modulus_gpa": 65.556, "shear_modulus_gpa": 28.228, "electronic_dielectric_constant": 4.809, "hse06_gap_between_levels_at_gamma_ev": 4.254, "failures": [], "structure_from_the_learned_potential": {"cubic_cell_side_angstrom": 10.994, "positions_angstrom": {"Nb": [[1.602, 2.885, 5.33], [1.378, 7.815, 5.652], [4.445, 9.209, 2.676], [6.485, 1.865, 4.268], [0.158, 10.789, 7.865], [10.82, 5.648, 9.237], [8.982, 7.002, 6.368], [6.321, 0.961, 1.385], [7.761, 2.106, 8.981], [5.464, 0.383, 6.984], [6.107, 8.301, 0.04]], "O": [[10.296, 9.497, 1.177], [6.982, 4.674, 0.781], [6.273, 9.929, 6.045], [1.521, 10.065, 9.954], [3.761, 10.483, 3.914], [7.326, 5.991, 6.518], [10.127, 0.242, 6.339], [1.714, 1.017, 5.674], [3.3, 7.767, 3.125], [8.091, 9.155, 10.746], [4.282, 5.278, 7.991], [5.642, 6.608, 10.033], [5.272, 1.817, 8.321], [7.875, 3.168, 4.815], [10.774, 7.745, 6.664], [8.436, 2.338, 7.211], [1.547, 9.425, 4.812], [1.158, 5.633, 2.118], [9.951, 1.481, 3.751], [5.116, 1.609, 5.536], [2.923, 6.072, 10.743], [2.974, 6.727, 6.076], [8.362, 8.338, 5.239], [8.299, 0.955, 1.425], [4.505, 7.831, 1.033], [0.16, 0.802, 0.53], [2.47, 2.049, 9.998], [0.662, 6.799, 4.36], [8.787, 10.025, 3.279], [10.092, 6.922, 10.486], [9.24, 1.986, 9.874], [6.076, 9.094, 9.347], [7.473, 7.268, 0.993], [1.543, 9.579, 7.459], [8.237, 8.027, 7.917], [3.561, 4.957, 2.044], [10.839, 2.989, 6.041], [5.816, 9.969, 1.144], [0.026, 3.969, 9.923], [6.525, 1.514, 10.51], [7.251, 3.987, 9.032], [3.884, 10.592, 7.238], [5.435, 4.476, 5.423], [1.483, 8.067, 1.001], [4.515, 1.445, 0.989], [6.301, 0.208, 3.284], [0.819, 10.817, 2.716], [3.043, 10.151, 1.449], [9.537, 6.903, 2.28], [6.021, 8.696, 3.585], [7.278, 0.205, 8.166], [7.782, 0.679, 5.12], [2.802, 4.4, 4.535], [2.652, 3.52, 6.799], [4.07, 10.845, 9.79], [0.55, 1.371, 8.616], [9.674, 5.611, 7.861], [1.466, 6.146, 8.468], [0.524, 3.928, 3.8], [4.614, 3.689, 10.348], [6.246, 2.565, 2.553], [9.794, 10.074, 8.919], [2.328, 2.115, 3.544], [9.226, 4.495, 2.505], [6.905, 5.799, 3.508], [9.298, 5.668, 4.936], [1.394, 3.095, 1.031], [3.538, 8.126, 8.856]], "Ta": [[9.8, 0.231, 2.319], [7.941, 9.53, 8.884], [9.366, 1.844, 5.616], [4.297, 1.71, 10.091], [2.74, 6.684, 1.547], [3.763, 4.96, 6.132], [1.315, 9.967, 0.843], [6.051, 4.789, 10.201], [2.091, 3.848, 2.527]], "Ti": [[2.069, 0.115, 4.076], [10.507, 5.477, 3.387], [2.983, 9.798, 8.761], [3.221, 6.378, 9.012], [7.235, 4.97, 5.074], [9.357, 7.967, 0.794], [0.672, 2.203, 10.449], [7.922, 5.664, 2.053], [7.311, 9.674, 4.497]]}}, "structure_relaxed_by_dft": {"cubic_cell_side_angstrom": 10.792, "positions_angstrom": {"Nb": [[1.543, 2.769, 5.223], [1.451, 7.53, 5.538], [4.54, 9.167, 2.922], [5.892, 2.095, 4.247], [0.161, 10.678, 7.16], [0.12, 5.583, 8.952], [8.952, 6.634, 6.428], [5.975, 1.204, 1.35], [7.705, 2.211, 8.918], [5.623, 0.465, 6.886], [6.013, 8.256, 0.061]], "O": [[10.044, 9.315, 1.171], [6.866, 4.608, 0.615], [6.917, 9.619, 6.638], [1.838, 9.669, 10.107], [3.692, 10.015, 4.387], [7.11, 5.967, 6.255], [9.603, 0.124, 5.715], [1.465, 0.867, 5.595], [3.436, 7.604, 3.326], [8.004, 9.024, 10.365], [4.581, 5.115, 7.762], [5.4, 6.41, 9.957], [5.088, 1.937, 8.015], [7.564, 3.11, 4.687], [0.062, 7.36, 6.799], [8.191, 2.161, 7.091], [1.259, 9.185, 4.764], [1.204, 5.403, 2.092], [9.382, 1.653, 3.449], [4.653, 1.593, 5.528], [2.705, 6.312, 10.65], [3.087, 6.495, 5.884], [8.688, 8.133, 5.269], [7.899, 0.92, 1.13], [4.448, 7.823, 1.188], [0.028, 0.721, 0.48], [2.21, 1.989, 9.49], [0.654, 6.474, 4.338], [8.476, 9.943, 3.197], [10.18, 6.941, 10.101], [9.238, 2.198, 9.809], [5.893, 8.814, 9.123], [7.398, 7.155, 0.867], [1.66, 9.568, 7.41], [8.194, 7.501, 7.961], [3.609, 4.825, 1.98], [10.518, 2.864, 5.874], [5.738, 9.889, 1.168], [0.167, 4.049, 9.885], [6.176, 2.302, 10.31], [7.198, 4.068, 8.641], [4.268, 10.156, 7.105], [5.355, 4.139, 5.078], [1.425, 7.972, 1.537], [4.178, 1.595, 0.825], [5.484, 0.525, 3.125], [0.552, 10.736, 2.786], [2.882, 10.172, 2.068], [9.456, 6.65, 2.079], [6.117, 8.767, 3.909], [7.026, 0.374, 8.558], [7.058, 0.733, 5.116], [2.784, 4.188, 4.421], [2.547, 3.413, 6.714], [4.1, 10.789, 9.563], [0.283, 1.265, 8.256], [9.693, 5.198, 7.631], [1.837, 5.664, 8.222], [0.531, 3.657, 3.657], [4.099, 3.922, 9.944], [6.037, 2.779, 2.445], [9.581, 9.822, 8.156], [2.405, 1.919, 3.549], [9.002, 4.273, 2.434], [6.723, 5.846, 3.29], [9.101, 5.404, 4.825], [1.421, 2.839, 0.97], [3.51, 7.852, 8.545]], "Ta": [[9.441, 0.347, 2.109], [7.768, 9.277, 8.443], [8.996, 1.89, 5.364], [4.045, 1.894, 9.717], [2.819, 6.6, 1.725], [3.796, 4.747, 6.058], [1.267, 9.774, 1.08], [5.865, 4.581, 9.854], [2.149, 3.649, 2.43]], "Ti": [[2.062, 10.75, 3.962], [10.336, 5.28, 3.2], [3.062, 9.575, 8.651], [3.46, 6.143, 9.017], [7.145, 4.974, 4.803], [9.234, 7.812, 0.592], [0.483, 2.147, 10.169], [7.787, 5.515, 1.889], [7.596, 9.47, 4.746]]}}, "run_times": ["melt and quench on the learned potential PET-MAD-S 1.6 (with VASP's single points, to correct its pressure), 6 runs (97 to 104 atoms): 5,485 to 7,950 s each on 4 vCPUs (AMD EPYC).", "r²SCAN+rVV10 relaxation in VASP, 6 runs (97 to 104 atoms): 527 to 4,444 s each on 16 vCPUs (AMD EPYC, Intel Xeon).", "r²SCAN response to a field in VASP, 4 runs (97 to 104 atoms): 2,332 to 4,126 s each on 16 vCPUs (AMD EPYC).", "r²SCAN+rVV10 force constants in VASP, 4 runs (97 to 104 atoms): 652 to 984 s each on 16 vCPUs (AMD EPYC, Intel Xeon).", "r²SCAN+rVV10 elastic constants in VASP, 6 runs (97 to 104 atoms): 1,069 to 1,908 s each on 16 vCPUs (AMD EPYC, Intel Xeon).", "HSE06 levels in VASP, 4 runs (97 to 104 atoms): 215 to 419 s each on 16 vCPUs (AMD EPYC, Intel Xeon).", "r²SCAN optical spectrum in VASP, 4 runs (97 to 104 atoms): 620 to 674 s each on 16 vCPUs (AMD EPYC, Intel Xeon).", "r²SCAN response to a field in VASP (again, by damped steps, as the Born charges had missed their sum rule) (104 atoms): 5,917 s on 16 vCPUs (AMD EPYC)."]}